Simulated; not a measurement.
{"formula": "TaNb2Ru", "space_group": "F-43m", "property": "orbital make-up of the electronic states", "method": {"name": "r²SCAN, with Löwdin's projections of the states", "program": "our DFT code", "known_error": "In our tests on 61 crystals, our DFT code and VASP agreed within 0.05 eV on a centre and 1 point on a share nine times in ten, but another choice of orbitals often changes a share by 10 to 60% of itself, and typically moves a centre by 0.1 eV, or by 0.3 for an early metal's d and 0.7 for a metal's p."}, "notes": ["Our DFT code projects the states on free atoms' orbitals, made orthogonal by Löwdin's method, and our own script averages over energy, so counts and shares are approximate.", "A shell's centre is the mean energy of the middle 80% of its filled states, over all its element's atoms, and its marks are the means around their 10% and 90% points. Its count includes its share of the bonds, so a formally empty shell has one too.", "Energies are from the Fermi level, and states are counted down to −12 eV, or −17 for Ta 5d and Nb 4d. A shell may have gaps between its marks, so its centre is a mean and needn't be a level. Weight in a distant band can pull a mark far out, and the centre too.", "Densities of states are of both spins, and are converged to about 5%, except beside narrow peaks and in dips. Those at the Fermi level are averaged over about 0.1 eV, so beside a steep edge they take in its tail.", "The rest of the states lies in shells that aren't named, such as most elements' outer s, or in no orbital, as between the atoms. Most metals' empty p shells aren't projected on, so their neighbours' counts and shares take in part of that weight.", "These states are calculated without spin–orbit coupling, which would split Ta 5d."], "structure": {"cell": {"a": 6.428}, "sites": [["Ta", "4a", 0, 0, 0], ["Nb", "4b", 0.5, 0.5, 0.5], ["Nb", "4c", 0.25, 0.25, 0.25], ["Ru", "4d", 0.75, 0.75, 0.75]], "relaxed_in": "r²SCAN", "starting_structure": "a calculated one from the Open Quantum Materials Database"}, "values": {"filled_shells": {"Ta 5d": {"electrons_per_atom": 3.8, "centre_eV": -2.31, "lower_mark_eV": -4.1, "upper_mark_eV": -0.6}, "Nb 4d": {"electrons_per_atom": 4.3, "centre_eV": -2.11, "lower_mark_eV": -4.3, "upper_mark_eV": -0.5}, "Ru 4d": {"electrons_per_atom": 7.2, "centre_eV": -2.92, "lower_mark_eV": -4.2, "upper_mark_eV": -1.1}}, "states_at_the_fermi_level_per_eV_per_atom": 0.59, "mean_states_per_eV_per_atom_in_ranges_from_the_fermi_level": {"−1.5 to 0 eV": 1.15, "−0.3 to 0 eV": 0.66, "0 to 0.3 eV": 0.58, "0 to 1.5 eV": 0.7}, "shares_at_the_fermi_level_percent": {"Nb 4d": 49, "Ru 4d": 24, "Ta 5d": 14, "the rest": 13}, "states_at_the_fermi_level_per_eV_per_atom_of_its_element": {"Ta 5d": 0.33, "Nb 4d": 0.58, "Ru 4d": 0.56}}, "ground_state": {"method": "r²SCAN", "program": "our DFT code", "energy_above_hull_meV_per_atom": 18, "magnetic_order": "none"}, "notes_on_the_results": {"notes": ["Within 1.5 eV of the Fermi level the density of states, per eV and atom and averaged over about 0.1 eV, is highest (1.58) at the upper end of that range. Within 1.5 eV of the Fermi level it is lowest (0.17) at +0.50 eV."]}, "run_times": {"this_property": ["Our DFT code, r²SCAN single point with density of states (4 atoms, 10×10×10 k-mesh, 18×18×18 k-mesh for the density of states): 17 s on 4 vCPUs (AMD EPYC)."]}}